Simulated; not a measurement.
{"formula": "Ti6PdSb2", "space_group": "P-62m", "property": "Bader charges", "method": {"name": "r²SCAN, with Bader's analysis of the density", "program": "our DFT code", "known_error": "In our tests on over 100 crystals, our DFT code's and VASP's mean charges of an element differed by 0.01 e in the median, and by about 0.3 e at most, in perchlorates, where our DFT code's match a calculation with all the electrons."}, "notes": ["Sites are numbered by element in the order of the structure's list, and are given only where an element's atoms differ by 0.05 e or more.", "A Bader charge is not an oxidation state: in a salt it's usually smaller, and in an alloy it also counts how the atoms share the space.", "Our own script averages the atoms' charges, and gives any maximum of the density on a bond between two like atoms of a non-metal or metalloid to those atoms.", "Electrons between the atoms, as in an electride, count as an atom's unless the density has a maximum there.", "The values leave out spin–orbit coupling."], "structure": {"cell": {"a": 7.352, "c": 3.466}, "sites": [["Ti", "3f", 0.4017, 0, 0], ["Ti", "3g", 0.7477, 0, 0.5], ["Pd", "1a", 0, 0, 0], ["Sb", "2d", "1/3", "2/3", 0.5]], "relaxed_in": "r²SCAN", "starting_structure": "a calculated one from the Open Quantum Materials Database"}, "values": {"mean_charges_e": {"Ti": 1.04, "Pd": -2.45, "Sb": -1.89}, "charges_of_unlike_sites_e": {"Ti1": 0.99, "Ti2": 1.08}, "mean_basin_volumes_Å3": {"Ti": 12.9, "Pd": 25.9, "Sb": 29.4}}, "ground_state": {"method": "r²SCAN", "program": "our DFT code", "energy_above_hull_meV_per_atom": 45, "magnetic_order": "none"}, "run_times": {"this_property": ["Our DFT code, r²SCAN single point with Bader charges (9 atoms, 686 k-points): 33 s on 4 vCPUs (AMD EPYC)."]}}